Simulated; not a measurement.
{"property": "XPS core-level shifts at a defect", "host": "cubic BN", "formula": "BN", "space_group": "F-43m", "defect": "Si on a site of B next to a vacancy of N", "symbol": "Si_B–v_N(+2)", "charge": 2, "series": ["Core-level shifts of Si in cubic BN", "Core-level shifts of the host's atoms around a guest on a site of B next to a vacancy of N in cubic BN"], "method": "Every value is calculated by DFT, and not measured, in the plane-wave PAW program VASP 6.6.1. The cell has 216 sites, on a lattice from r²SCAN in our DFT code, with one mean-value k-point, a cutoff of 410 eV and the PAW files B_GW, N and Si_GW. The start is the lowest state of this charge in an earlier search of many sites, shapes and spins, in r²SCAN and HSE06. Its relaxation is in the meta-GGA r²SCAN, as a closed shell. That state's bonds, charges and core levels are used to choose at most three atoms, within 5.5 Å of the defect. On that structure, r²SCAN, the screened hybrid HSE06 and the GGA PBEsol give each one's binding energy as the difference of two total energies (ΔSCF), without and with a whole core hole. Its electron leaves the cell, the valence electrons relax, and the atoms and the other core electrons are held. The hole has no spin, and there is no spin–orbit coupling. Such an energy holds a constant of the PAW file, so only its shift is given, from a reference in the same supercell. Our own code aligns each cell with the perfect one by its far atoms' core levels, and takes out the potential of a charged defect's images, as Kumagai and Oba's point charges (Phys. Rev. B 89, 195205) in the crystal's calculated static permittivity. Bader charges are from critic2, with the smooth valence density summed in the whole density's basins, so they can differ from all-electron ones. The warm-ups start from neutral atoms' density, which in a charged cell draws a harmless warning from VASP's mixer (BRMIX).", "definitions": "A positive shift is to a higher binding energy. It's that between two peaks of one sample, with one Fermi level, in the limit of few defects. A defect that moves the Fermi level also moves all the peaks together, which isn't counted. A charged defect's own potential is counted, with no screening by free carriers or by a nearby defect of the other sign. The initial-state part is from the Kohn–Sham core level in the ground state, and the screening part is the rest, which is negative where the electrons screen the hole better than at the reference. The final state is the one that an SCF with a closed shell reached, and there are no satellites, widths or intensities. Few atoms lie beside a dilute defect, so a shift doesn't show that its peak could be seen. A small v is a vacancy.", "lab_check": "This method missed its lab check, whose mark was a mean miss of 25%. On 36 shifts of a host's atom with one or two known bonds changed, r²SCAN's mean miss was 0.63 eV, or 56% of the measured shifts' mean size (59% in HSE06 and 52% in PBEsol). Of the 34 that were measured at 0.3 eV or more, it gave 33 the right sign and 1 almost no shift, but it gave the smaller shift of Si–H in silicon the wrong sign. All are lines of O, C, Si, Ge or As, so no metal's line was checked, and none was measured at a lone defect in a bulk crystal. They are of the same bond at a surface, at an interface or in a film, where its strain, screening and charge differ. Our shift was too large in 13 of the 14 where our defect was charged (mostly O–H), and too small in 15 of the 22 where it was neutral. On 6 shifts between two forms of a guest, mostly in heavily doped or implanted samples, r²SCAN's mean miss was 2.55 eV (89%), with every sign right. Most of that miss is from two shifts in SiO₂ between forms of opposite charge, which it made about 2.5 times too large.", "known_error": "In our tests in r²SCAN, a cell about twice as large moved 35 shifts at 16 charged defects by a mean 0.02 eV (1.5% of their mean size) and at most 0.08, and 12 shifts at 6 neutral ones by a mean 0.04 eV (6%) and at most 0.15, at a deep defect in silicon. A cutoff of 600 eV with harder PAW files for the light elements moved 20 shifts by a mean 0.01 eV (0.7%). Like atoms' core levels in the perfect cells differ by up to 0.04 eV, and mostly by under 0.01, so a shift of under 0.1 eV means little. Searching 61 defects again, with three times the random moves, found a lower state at 7 of their 183 stable charges (4%).", "notes": ["Any electrons in the empty site are counted in its neighbours' Bader charges, and can be shared out unevenly among like atoms, so only their sum is reliable.", "In our tests on a few gas molecules, the frozen core of this PAW file for Si made Si 2p shifts about 10% larger than all-electron ΔSCF's in PySCF with bonds to F or Cl, and about 20% with bonds to O.", "In our test on one pair of gas molecules, the frozen core of this PAW file for B made the B 1s shift 7% larger than all-electron ΔSCF's in PySCF."], "lines": [{"line": "Si 2p", "atom": "Si1", "which": "the defect's own Si", "neighbours_in_r²SCAN": "3 N at 1.74 Å", "Bader_charge_in_r²SCAN_e": 2.07, "against": "the line of Si_B(+1) in the same crystal", "shift_eV": {"r²SCAN": 0.04, "HSE06": 0.12, "PBEsol": 0.16}, "agreement_between_methods": "The three methods don't settle the sign, as at least one is within 0.1 eV of zero. They span 0.12 eV, or 112% of their mean size.", "parts_in_r²SCAN_eV": {"initial_state": 0.65, "screening": -0.61}, "alignment_and_images_included_in_r²SCAN_eV": 0.42, "reference_sites_in_r²SCAN": [{"neighbours": "4 N at 1.68 Å", "Bader_charge_e": 3.08}]}, {"line": "N 1s", "atom": "N2", "which": "the N whose bonds the defect changes most, or one of several such, which is on or near a site of its own, 1.7 Å from the nearest part of the defect", "neighbours_in_r²SCAN": "3 B at 1.56 to 1.59 Å and 1 Si at 1.74 Å", "Bader_charge_in_r²SCAN_e": -2.23, "against": "the line of N in the perfect crystal", "shift_eV": {"r²SCAN": 1.25, "HSE06": 1.26, "PBEsol": 1.25}, "agreement_between_methods": "The three methods agree on the sign. They span 0.01 eV, or 1% of their mean size.", "parts_in_r²SCAN_eV": {"initial_state": 1.36, "screening": -0.11}, "alignment_and_images_included_in_r²SCAN_eV": 1.01, "reference_sites_in_r²SCAN": [{"neighbours": "4 B at 1.56 Å", "Bader_charge_e": -2.19}]}, {"line": "B 1s", "atom": "B5", "which": "the B whose bonds the defect changes most, or one of several such, which is on or near a site of its own, 1.8 Å from the nearest part of the defect", "neighbours_in_r²SCAN": "3 N at 1.49 to 1.50 Å", "Bader_charge_in_r²SCAN_e": 2.03, "against": "the line of B in the perfect crystal", "shift_eV": {"r²SCAN": 1.38, "HSE06": 1.56, "PBEsol": 1.34}, "agreement_between_methods": "The three methods agree on the sign. They span 0.22 eV, or 15% of their mean size.", "parts_in_r²SCAN_eV": {"initial_state": 1.95, "screening": -0.57}, "alignment_and_images_included_in_r²SCAN_eV": 1.01, "reference_sites_in_r²SCAN": [{"neighbours": "4 N at 1.56 Å", "Bader_charge_e": 2.19}]}], "structure_in_r²SCAN": {"shape": "One Si lies on a 4-fold site of B, with 3 N at 1.74 Å. A 4-fold site of N is empty, 1.30 Å from the Si.", "largest_force_eV_per_Å": 0.02, "triplet_above_the_closed_shell_at_this_structure_and_k_point_eV": 3.65, "nearest_and_most_shifted_atoms": {"columns": "atom, x, y and z (Å from the defect's middle), Bader charge (e), and initial-state shift (eV; B 1s, N 1s and Si 2p) from its own site in the perfect crystal, or for one of the defect's own atoms from its reference", "rows": ["Si1 0.375 0.375 -0.375 +2.07 +0.65", "N2 1.459 -0.445 -1.459 -2.23 +1.36", "N3 1.459 1.459 0.445 -2.23 +1.36", "N4 -0.445 1.459 -1.459 -2.23 +1.36", "B5 -1.388 0.655 1.388 +2.03 +1.95", "B6 -1.389 -1.389 -0.655 +2.03 +1.95", "B7 0.656 -1.389 1.389 +2.03 +1.95", "N8 -2.159 -0.365 2.159 -2.20 +1.54", "N9 -2.159 -2.159 0.365 -2.20 +1.54", "N10 -0.365 -2.159 2.159 -2.20 +1.54", "N11 -0.376 1.431 2.179 -2.20 +1.63", "N12 -2.179 1.431 0.376 -2.20 +1.63", "N13 1.432 -0.376 2.179 -2.20 +1.63", "N14 1.431 -2.179 0.376 -2.20 +1.63", "N15 -0.376 -2.179 -1.431 -2.20 +1.63", "N16 -2.179 -0.376 -1.431 -2.20 +1.63"]}, "references": {"Si_B(+1)": "One Si lies on a 4-fold site of B, with 4 N at 1.68 Å."}, "primitive_cell_Å": ["1.8049 -1.8049 0.0000", "-1.8049 0.0000 -1.8049", "1.8049 1.8049 0.0000"], "supercell_matrix": [[-3, 0, 3], [-3, 0, -3], [-3, -6, -3]], "nearest_image_Å": 10.8}, "run_times": ["r²SCAN relaxation in VASP, with core levels and a triplet's single point, 2 runs (215 to 216 atoms): 377 to 437 s each on 16 vCPUs (AMD EPYC, Intel Xeon).", "r²SCAN relaxation of the perfect cell in VASP, with core levels (216 atoms): 154 s on 16 vCPUs (AMD EPYC).", "r²SCAN single point in VASP, and its Bader charges in critic2, 3 runs (215 to 216 atoms): 168 to 182 s each on 16 vCPUs (AMD EPYC).", "r²SCAN single points without a core hole and with each, in VASP, from a semilocal warm-up, 4 runs (215 to 216 atoms): 161 to 430 s each on 16 vCPUs (AMD EPYC).", "HSE06 single point without a core hole, in VASP, from a semilocal warm-up, 3 runs (215 to 216 atoms): 457 to 667 s each on 16 vCPUs (AMD EPYC, Intel Xeon).", "HSE06 single point with a core hole, in VASP, from a semilocal warm-up, 6 runs (215 to 216 atoms): 319 to 676 s each on 16 vCPUs (AMD EPYC, Intel Xeon).", "PBEsol single points without a core hole and with each, in VASP, from a semilocal warm-up, 4 runs (215 to 216 atoms): 101 to 263 s each on 16 vCPUs (AMD EPYC).", "PBEsol single point without a core hole, in VASP, from a semilocal warm-up (216 atoms): 150 s on 16 vCPUs (AMD EPYC)."]}